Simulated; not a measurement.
{"series": "Ti(N(CH3)2)2Cl2* + Al(N(CH3)2)2* → Al(N(CH3)2)2Cl* + Ti(N(CH3)2)2Cl*, on the clean faces of conductors", "what_changes": "the face", "about": "These values are gathered from the members' own records, and the series may have further members that aren't given here. A pair of members is compared in the methods that have both. The methods disagree on it if two put it in opposite orders, each by more than any stated margin, and it's otherwise too close to tell if one is within that margin. Signs are counted likewise. A percentage is null where the mean size is within the margin. Agreement between methods doesn't show that they're right.", "quantities": [{"quantity": "the reaction's energy, in eV", "methods_and_checks": ["Plane-wave PAW DFT. rev-vdW-DF2 made the structures and vibrations, from starts that learned potentials proposed, and r²SCAN+rVV10, optB88-vdW and RPBE are single points on those structures. optB88-vdW is close kin to rev-vdW-DF2, so their agreement shows little, and RPBE has no dispersion, so it binds large fragments too weakly. A star marks what is adsorbed. Each fragment is alone in its cell on a clean face, where a film that grows is crowded and rough. Energies are electronic, with no zero-point energy unless they say so. Against 9 binding energies of H, O and small molecules on Ru, Rh and Ir, derived from measurements, the mean absolute error was 0.33 eV (29% of the mean size) in rev-vdW-DF2, 0.49 (43%) in r²SCAN+rVV10, 0.33 (29%) in optB88-vdW and 0.29 (25%) in RPBE. In rev-vdW-DF2, all of them were too strong. RPBE's error is mostly that of NH₃ and two alkanes, which it binds too weakly or not at all. In rev-vdW-DF2, 7 differences between them of over 0.2 eV (0.61 on average) were 25% off, and 100% had the right sign. So rev-vdW-DF2 missed our pass mark (0.2 eV and 25%, with differences under 50% off and 85% right in sign). Trends between faces are barely tested. No measured case had a halogen, a precursor or a large ligand, or was on Mo or a compound. In all 26 whole reactions that were checked against tabulated enthalpies (of metal halides, carbonyls and RuO₄), all four methods put the way from the gaseous precursor to the film too far uphill, by a mean 1.6 to 1.9 eV a molecule (47% to 57% of the mean size). Their spread doesn't show this error, and how it's shared among the steps is unknown."], "members": [{"member": "Al₃Ti(110)", "rev-vdW-DF2": -0.17, "r²SCAN+rVV10": -0.22, "optB88-vdW": -0.22, "RPBE": -0.3}, {"member": "γ-TiAl(110)", "rev-vdW-DF2": -0.07, "r²SCAN+rVV10": -0.11, "optB88-vdW": -0.11, "RPBE": -0.19}], "agreement": {"margin": 0.05, "all methods but RPBE": {"on_each_member's_sign": {"agree": 2, "disagree": 0}, "on_each_pair's_order": {"agree": 1, "disagree": 0}}, "all methods": {"on_each_member's_sign": {"agree": 2, "disagree": 0}, "on_each_pair's_order": {"agree": 1, "disagree": 0}}, "r²SCAN+rVV10 against rev-vdW-DF2": {"on_each_member's_sign": {"agree": 2, "disagree": 0}, "on_each_pair's_order": {"agree": 1, "disagree": 0}, "mean_difference": -0.045, "mean_absolute_difference_as_percent_of_the_mean_size": 37.5, "mean_absolute_difference_in_changes_between_members_as_percent_of_their_mean_size": 10.0}, "optB88-vdW against rev-vdW-DF2": {"on_each_member's_sign": {"agree": 2, "disagree": 0}, "on_each_pair's_order": {"agree": 1, "disagree": 0}, "mean_difference": -0.045, "mean_absolute_difference_as_percent_of_the_mean_size": 37.5, "mean_absolute_difference_in_changes_between_members_as_percent_of_their_mean_size": 10.0}, "RPBE against rev-vdW-DF2": {"on_each_member's_sign": {"agree": 2, "disagree": 0}, "on_each_pair's_order": {"agree": 1, "disagree": 0}, "mean_difference": -0.125, "mean_absolute_difference_as_percent_of_the_mean_size": 104.2, "mean_absolute_difference_in_changes_between_members_as_percent_of_their_mean_size": 10.0}}}, {"quantity": "the barrier, as the rise from the reactants to the highest of them, the top and the products, in eV", "methods_and_checks": ["Plane-wave PAW DFT. rev-vdW-DF2 made the structures and vibrations, from starts that learned potentials proposed, and r²SCAN+rVV10, optB88-vdW and RPBE are single points on those structures. optB88-vdW is close kin to rev-vdW-DF2, so their agreement shows little, and RPBE has no dispersion, so it binds large fragments too weakly. A star marks what is adsorbed. Each fragment is alone in its cell on a clean face, where a film that grows is crowded and rough. Energies are electronic, with no zero-point energy unless they say so. Against 15 barriers of small molecules on Ru, Rh, Ir and NiAl, derived from measurements (three are those of functionals that match molecular beams, one of them RPBE), the mean absolute error was 0.41 eV (46% of the mean size) in rev-vdW-DF2, 0.50 (55%) in r²SCAN+rVV10, 0.35 (39%) in optB88-vdW and 0.16 (18%) in RPBE. On average rev-vdW-DF2 put the 7 from the gas 0.56 eV (77%) too low, the 5 splittings on the surface 0.29 eV (31%) too low and the 3 recombinations 0.28 eV (22%) too high. In rev-vdW-DF2, 29 differences between them of over 0.2 eV (0.87 on average) were 58% off, and 86% had the right sign. So rev-vdW-DF2 missed our pass mark (0.2 eV and 25%, with differences under 50% off and 85% right in sign). RPBE met it. Trends between faces are barely tested. No measured case had a halogen, a precursor or a large ligand, or was on Mo or a silicide. In all 26 whole reactions that were checked against tabulated enthalpies (of metal halides, carbonyls and RuO₄), all four methods put the way from the gaseous precursor to the film too far uphill, by a mean 1.6 to 1.9 eV a molecule (47% to 57% of the mean size). Their spread doesn't show this error, and how it's shared among the steps is unknown."], "members": [{"member": "Al₃Ti(110)", "note": "The top has a moment in r²SCAN+rVV10 that differs from rev-vdW-DF2's by over 2 μB, so that energy may include the slab's own magnetism.", "rev-vdW-DF2": 0.94, "r²SCAN+rVV10": 0.88, "optB88-vdW": 0.89, "RPBE": 1.09}, {"member": "γ-TiAl(110)", "note": "The top has a moment, but r²SCAN+rVV10 would make the whole slab a magnet. So that method ran without spin, and its energy includes rev-vdW-DF2's change with spin, of 0.00 eV. The top has a moment in RPBE that differs from rev-vdW-DF2's by over 2 μB, so that energy may include the slab's own magnetism. The minimum just before the top, with the reactants side by side, lies 0.15 eV below them apart, so the barrier from there is that much higher.", "rev-vdW-DF2": 0.52, "r²SCAN+rVV10": 0.61, "optB88-vdW": 0.47, "RPBE": 0.67}], "agreement": {"margin": 0.05, "all methods but RPBE": {"on_each_member's_sign": {"agree": 2, "disagree": 0}, "on_each_pair's_order": {"agree": 1, "disagree": 0}}, "all methods": {"on_each_member's_sign": {"agree": 2, "disagree": 0}, "on_each_pair's_order": {"agree": 1, "disagree": 0}}, "r²SCAN+rVV10 against rev-vdW-DF2": {"on_each_member's_sign": {"agree": 2, "disagree": 0}, "on_each_pair's_order": {"agree": 1, "disagree": 0}, "mean_difference": 0.015, "mean_absolute_difference_as_percent_of_the_mean_size": 10.3, "mean_absolute_difference_in_changes_between_members_as_percent_of_their_mean_size": 35.7}, "optB88-vdW against rev-vdW-DF2": {"on_each_member's_sign": {"agree": 2, "disagree": 0}, "on_each_pair's_order": {"agree": 1, "disagree": 0}, "mean_difference": -0.05, "mean_absolute_difference_as_percent_of_the_mean_size": 6.8, "mean_absolute_difference_in_changes_between_members_as_percent_of_their_mean_size": 0.0}, "RPBE against rev-vdW-DF2": {"on_each_member's_sign": {"agree": 2, "disagree": 0}, "on_each_pair's_order": {"agree": 1, "disagree": 0}, "mean_difference": 0.15, "mean_absolute_difference_as_percent_of_the_mean_size": 20.5, "mean_absolute_difference_in_changes_between_members_as_percent_of_their_mean_size": 0.0}}}]}